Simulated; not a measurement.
{"formula": "LaRh2SnAs", "space_group": "P4/nmm", "property": "band gap", "method": {"name": "HSE06, without phonons or spin–orbit coupling, but for the values that name the coupling", "program": "dft", "known_error": "In our tests HSE06 closed several narrow gaps, of up to 0.3 eV, and an optical one of 0.75 eV. A zero can also be false where the real crystal has a lower symmetry."}, "values": {"band_gap_eV": 0.0, "band_gap_with_spin_orbit_eV": 0.0}, "structure": {"origin_choice": 2, "cell": {"a": 4.508, "c": 10.052}, "sites": [["La", "2c", 0.25, 0.25, 0.27], ["Rh", "2a", 0.75, 0.25, 0], ["Rh", "2c", 0.25, 0.25, 0.6002], ["Sn", "2c", 0.25, 0.25, 0.8647], ["As", "2b", 0.75, 0.25, 0.5]], "relaxed_in": "r²SCAN", "starting_structure": "a calculated one from the Open Quantum Materials Database"}, "ground_state": {"method": "r²SCAN", "program": "dft", "energy_above_hull_meV_per_atom": 36, "band_gap_eV": 0.0, "band_gap_with_spin_orbit_eV": 0.0, "magnetic_order": "none"}, "notes_on_the_results": {"notes": ["When HSE06 is made self-consistent with spin–orbit coupling, there is still no gap."]}, "run_times": {"this_property": ["HSE06 single point with band energies (10 atoms, 72 k-points, bands at 8 k-points): 30 s on 16 vCPUs (AMD EPYC).", "r²SCAN+SOC single point with band energies (10 atoms, 128 k-points, with a search for the band edges over many further k-points): 28 s on 16 vCPUs (AMD EPYC).", "HSE06+SOC single point with band energies (10 atoms, 72 k-points, bands at 3 k-points): 2.3 min on 32 vCPUs (AMD EPYC).", "Together these used 90 vCPU-minutes."]}}